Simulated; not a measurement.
{"formula": "Nd2MgRuO6", "space_group": "P2_1/c", "property": "refractive index and optical absorption", "method": {"name": "r²SCAN by independent particles, moved to HSE06's gap, without excitons, local fields, phonons or spin–orbit coupling", "program": "our DFT code", "known_error": "We have no test on magnets or with 4f electrons held in the core, and in our tests on 54 other crystals with direct gaps over 1.2 eV, it missed the refractive index measured below the gap by 3% on average."}, "notes": ["The onsets share the error of HSE06's gap. In our one test on a magnet of a 4d or 5d metal HSE06's gap was about 2 eV wider than the measured one, and in 44 magnetic insulators of 3d metals it missed by 0.7 eV on average.", "Coordinates of k are in the reciprocal axes of the conventional cell.", "The remaining notes are on the crystal's structure and ground state.", "Nd is calculated as trivalent, with its 4f electrons held in the core, so their moment and levels are left out. Its PAW file is pslibrary's, regenerated with an added f projector that was set by agreement with VASP.", "r²SCAN can choose the wrong magnetic order, or give one to a crystal that really has none."], "caution": "Some of these results are doubtful; see the notes after them.", "values": {"refractive_index_at_long_wavelengths": 2.32, "electronic_permittivity": 5.39, "refractive_index_at_589_nm": 3.11, "refractive_index_at_589_nm_by_polarisation": {"along a": 2.0, "along b": 3.65, "perpendicular to the ab plane": 3.44}, "birefringence_at_long_wavelengths": 0.104, "birefringence_at_589_nm": 1.652, "abbe_number": null, "onset_of_direct_absorption_at_1_per_μm_eV": 1.92, "onset_above_band_gap_eV": 0.07, "onset_of_direct_absorption_at_10_per_μm_eV": 1.98, "direct_absorption_at_589_nm_per_μm": 36, "efficiency_of_an_ideal_solar_cell_0.5_μm_thick_by_direct_absorption_percent": 14.2}, "structure": {"cell": {"a": 5.47, "b": 5.692, "c": 9.437, "beta": 124.7}, "sites": [["Nd", "4e", 0.267, 0.0626, 0.7509], ["Mg", "2a", 0, 0, 0], ["Ru", "2d", 0.5, 0, 0.5], ["O", "4e", 0.1612, 0.0222, 0.2547], ["O", "4e", 0.2488, 0.6984, 0.0451], ["O", "4e", 0.3524, 0.2057, 0.0512]], "relaxed_in": "r²SCAN", "starting_structure": "a calculated one from the Open Quantum Materials Database"}, "ground_state": {"method": "r²SCAN", "program": "our DFT code", "energy_above_hull_meV_per_atom": 0, "magnetic_order_without_4f_moments": "ferromagnetic", "kind_of_order_is_decided_in_this_method": false}, "notes_on_the_results": {"notes": ["Every transition is moved up by 1.45 eV, which makes the least direct gap 1.92 eV, as in HSE06. The band gap in HSE06 is 1.85 eV, and without phonons nothing is absorbed between the two.", "The transition across r²SCAN's least direct gap, at a point near k = (0, 0.35, 0), is weak: its Kane energy 2|p|²/m is 0.04 eV, as a mean over polarisations. No transition at that point up to 3.0 eV higher has a mean Kane energy of 1 eV. But absorption is strong just above that gap, so the transition across the least direct gap doesn't describe the edge.", "The polarisations' onsets lie close together: their spread, from where one reaches 1 per μm to where all do, is 0.03 eV.", "Up to 9 eV, the mean ε₂, smoothed, has peaks of 7.1 at 2.1 eV, 3.4 at 4.7 eV and 5.8 at 7.3 eV.", "Light of 589 nm lies above the direct gap, so the index there is the real part of a complex one, which we haven't tested and which can change fast with the wavelength. The mean index doesn't rise from 656 nm to 486, where it is 3.05 and 1.74, so it has no Abbe number.", "Sunlight (AM1.5G) offers 18.3 mA/cm² above the band gap of 1.85 eV, of which a film 500 nm thick on a mirror, with no reflection at its front, absorbs 10.1 by direct transitions. With only the radiative loss of a perfect absorber with that gap, a film's efficiency would be 14.2%. That is as uncertain as the absorption near the edge.", "The shift exceeds the gap that it corrects, so the strength of the absorption near the edge is uncertain. Where that absorption is strong, the index is uncertain too, even at long wavelengths. In a magnet one shift for all transitions is crude, and those within an ion's own shell, which colour many such crystals, are missing. The 4f electrons of Nd are held in the core, so every transition from or to them is missing, and the real crystal can absorb light below these onsets.", "HSE06 can hold up moments and open a false gap in a compound of a 4d or 5d metal that is really a metal, as many ruthenates and molybdates are.", "The remaining notes are on the crystal's structure and ground state.", "The magnetic order is undecided, since the lowest states are too close to rank with confidence.", "Without a U, the gap in r²SCAN of a compound with moments on an open d shell can be several times too narrow.", "The ground state leaves out spin–orbit coupling, which is strong on Ru, and can change or remove the moments, and with them the order and any gap."]}, "run_times": {"this_property": ["Our DFT code, HSE06 single point with band energies (20 atoms, 36 k-points, bands at 12 k-points, spin-polarised): 11 min on 16 vCPUs (AMD EPYC).", "Our DFT code, r²SCAN single point with independent-particle optics, 2 runs (20 atoms, 192 k-points, spin-polarised): 46 s (1 k-point for the optics, 54 empty bands) and 22 min (85 empty bands) on 16 vCPUs (AMD EPYC).", "Together these used 9.2 vCPU-hours."]}}